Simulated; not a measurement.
{"formula": "KCa(NH2)3", "space_group": "P2_1/c", "property": "lattice thermal conductivity", "of": {"temperature_K": 300}, "method": {"name": "the phonons' Boltzmann equation with three-phonon, four-phonon and isotope scattering, and wave-like tunnelling between branches, on forces from r²SCAN", "program": "The DFT code, phono3py 4.13 and FourPhonon 1.3, with our own scripts for the force constants", "known_error": "In our tests near 300 K, some in PBEsol, crystals that were too anharmonic for this method or had imaginary modes came out at 0.3 to 4 times the measured value."}, "notes": ["The crystal is taken as perfectly ordered, and any mixing of its elements on one kind of site, as in a solid solution, would usually lower the conductivity, and greatly if their masses differ widely.", "An element's sites are numbered in the order in which the structure lists them.", "Wavevectors q are in the reciprocal axes of the conventional cell.", "The remaining notes are on the crystal's structure and ground state.", "The gap in r²SCAN is typically 20 to 30% too narrow, by our tests."], "caution": "Some of these results are doubtful; see the notes after them.", "structure": {"cell": {"a": 6.638, "b": 11.503, "c": 6.643, "beta": 107.51}, "sites": [["K", "4e", 0.2485, 0.088, 0.1132], ["Ca", "4e", 0.3389, 0.7382, 0.5857], ["N", "4e", 0.0917, 0.6644, 0.7643], ["N", "4e", 0.303, 0.5895, 0.3132], ["N", "4e", 0.4011, 0.1711, 0.567], ["H", "4e", 0.0557, 0.5921, 0.8355], ["H", "4e", 0.0462, 0.2106, 0.7732], ["H", "4e", 0.1453, 0.5902, 0.2318], ["H", "4e", 0.2477, 0.1626, 0.5658], ["H", "4e", 0.3457, 0.5088, 0.2773], ["H", "4e", 0.4468, 0.0863, 0.5638]], "relaxed_in": "r²SCAN", "starting_structure": "a calculated one from the Materials Project"}, "values": {"conductivity_W_per_m_K": null}, "ground_state": {"method": "r²SCAN", "program": "dft", "energy_above_hull_meV_per_atom": 0, "magnetic_order": "none"}, "notes_on_the_results": {"notes": ["The conductivity isn't settled, since at 300 K the calculated widths of its phonons are on average 98.8% of their frequencies, counting none as over 100%, and we trust this perturbation theory only up to 8%. Without four-phonon scattering, whose calculated rates are unsure once they are so high, the mean width would be 9.8%. The fitted force constants give no imaginary phonon.", "The solution itself came to 3.83 W/(m K), as a mean over directions. That and the figures below may be far off, and count as no values. In our tests, crystals that were too anharmonic mostly came out at 0.4 to 0.9 times their measured conductivities, but CuI at 4 times. The force constants were fitted to the forces in 70 randomly displaced supercells, with Born charges found by perturbation theory with r²SCAN.", "By direction, the solution came to 5.46 W/(m K) along a, 4.71 along b and 1.08 along c, and its principal values are 1.06, 4.71 and 5.73. The lowest lies 4° from c.", "The heat capacity is 2.26 MJ/(m³ K). In displacements as large as classical thermal motion's, the cubic forces are 22% of the harmonic ones. The strongest bonds set that figure, which says little of a loosely held atom. Over all the modes, most of which carry little heat, the phonons' widths are on average 98.8% of their frequencies, and would be 9.8% without four-phonon scattering. Four-phonon collisions make 92% of the scattering of those that carry the heat.", "Half of the heat is carried by phonons below 40 cm⁻¹, and nine tenths below 156, in a spectrum that reaches 3479 and whose widest gap runs from 1571 to 3392. Half is carried by free paths of over 0.27 nm, in modes that hold 0.54% of the heat capacity. Half is carried by phonons that are faster than 2.0 km/s, and half by those that live longer than 0.14 ps. These medians follow whichever modes still carry the heat, so more scattering can raise them. Those figures are of the mean over directions. In the worst one, half of the heat is carried by modes that hold 0.54% of the heat capacity, and the carriers' velocities have a median component that way of 1.7 km/s, and their lifetimes a median of 0.09 ps. In the best, those are 0.10%, 2.1 km/s and 0.27 ps.", "By frequency, in steps of 25 cm⁻¹ from zero, the shares of the heat are 13, 44, 18, 5, 5, 3, 5, 2 and 2%, with 5% above 225. By branch, counted from the lowest at each wavevector, the first 6 carry 18, 27, 11, 2, 10 and 3%, and the other 126 together 29%.", "These are the 8 modes with the largest shares of the heat on this mesh of 75 wavevectors, each with its number of equivalent wavevectors, its frequency, speed and lifetime, and their joint share: branch 2 at q = (0, 0, 1/5), ×2, 27 cm⁻¹, 2.5 km/s, 0.61 ps, 8.7%; branch 5 at q = (1/5, 0, −1/5), ×2, 61 cm⁻¹, 4.2 km/s, 0.15 ps, 6.3%; branch 3 at q = (1/5, 0, 0), ×2, 34 cm⁻¹, 2.7 km/s, 0.36 ps, 6.3%; branch 2 at q = (1/5, 0, 0), ×2, 25 cm⁻¹, 2.3 km/s, 0.46 ps, 5.9%; branch 2 at q = (0, 1/3, 0), ×2, 23 cm⁻¹, 2.2 km/s, 0.45 ps, 5.2%; branch 1 at q = (0, 1/3, 0), ×2, 18 cm⁻¹, 1.7 km/s, 0.49 ps, 3.5%; branch 1 at q = (1/5, 0, 0), ×2, 23 cm⁻¹, 2.1 km/s, 0.31 ps, 3.1%; branch 1 at q = (1/5, 1/3, 0), ×4, 28 cm⁻¹, 1.5 km/s, 0.25 ps, 2.4%. The modes nearest Γ also stand for the longer waves that the mesh misses, so their shares, and those of the lowest frequencies, depend on the mesh. The four-phonon rates are sampled at random, so the lifetime and share of a mode that is scattered mostly that way can be far off.", "It would be 8% higher without four-phonon scattering, the same with one isotope of each element, and the same by relaxation times. Tunnelling between modes gives 100% of it, or 3.8 W/(m K), which is left out of the shares of the heat above. In grains of 100 nm, whose walls scatter every phonon, it is 3.83 W/(m K), or 100% as much. That includes 3.8 W/(m K) of tunnelling, which was calculated again with the walls' scattering added to the modes' widths. Of the heat in those grains, tunnelling aside, half is carried below 41 cm⁻¹ and nine tenths below 157, and the lowest three branches carry 56%. With tunnelling, the conductivity within such a grain is 5.46 W/(m K) along a, 4.71 along b and 1.08 along c. Tunnelling isn't calculated again for the mean values without four-phonon scattering and with one isotope of each element, but is held at 3.8 W/(m K).", "By the fitted force constants, the lowest optical mode at Γ is 38 cm⁻¹, with 35% of its kinetic energy on N (15% on N1 and 13% on N3), 34% on Ca and 25% on K; and the lowest mode of the waves that double the cell, at q = (0, 1/2, 0), is 26 cm⁻¹, with 33% of its kinetic energy on N (12% on N1 and 12% on N3), 33% on Ca and 29% on K. Under 40 cm⁻¹ the fit can be off by tens of cm⁻¹, and can hide a weak instability. A mode can be low because its atoms are heavy, so these shares needn't show which atom is held most loosely.", "At 300 K its phonons are strongly damped. Heat then also shifts their frequencies, which is left out, and can change the value by a third or more. The widths and the four-phonon share may be too high, and the conductivity too low, since the crystal has stiff bonds, with phonons up to 3479 cm⁻¹, and where such bonds swing, as in a molecular ion, this method can overstate four-phonon scattering. Hydrogen's zero-point motion is large, and its effect on the force constants is left out. In our test, r²SCAN gave LiH 1.5 times its measured conductivity, and NaH 3 times a pressed pellet's.", "In its harmonic spectrum, by frozen waves, a mode at Γ or on the zone's boundary is too soft, beside the calculation's noise, to be sure of its frequency or that it's real."]}, "run_times": {"this_property": ["Drawing of randomly displaced supercells: 6 s on 4 vCPUs (AMD EPYC).", "r²SCAN single point, 74 runs: from 7 s (132 atoms, 2 k-points) to 27 s (176 atoms, 4 k-points) on 16 vCPUs, summing to 16 min.", "r²SCAN DFPT permittivity and Born charges with their ground state (44 atoms, 32 k-points, further k-points of its own for the field's response): 42 s on 16 vCPUs (AMD EPYC).", "phono3py and FourPhonon, phonon Boltzmann transport with three-phonon scattering and randomly sampled four-phonon processes, after a fit of force constants to given forces (44 atoms, 75 three-phonon q-points): 14 min on 16 vCPUs (AMD EPYC).", "Together these used 8.2 vCPU-hours."]}}